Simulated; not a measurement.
{"formula": "Li4P2S6", "space_group": "P-3m1", "property": "point defect", "of": {"defect": "O on S's site", "site": ["S", "6i", 0.1082, 0.8918, 0.7412]}, "method": {"name": "HSE06 supercell at one k-point, with the atoms held where r²SCAN left them after a search in PBEsol, and corrected for its size", "program": "VASP 6.6.1, with our DFT code for the band gap and the permittivities, and pydefect 0.10.1 for the correction", "known_error": "This sort of defect wasn't checked systematically, but donors' levels deeper than 0.1 eV were 0.3 eV from measured ones on average, and anion vacancies' 0.5 eV; it binds localised holes less deeply than our study in r²SCAN, by up to 2 eV in the widest gaps."}, "notes": ["An electron that might trap itself beside it wasn't sought. Only the nearest neighbours are listed, so longer bonds may be left out.", "The remaining notes are on the crystal's structure and ground state.", "The gap in r²SCAN is typically 20 to 30% too narrow, by our tests."], "caution": "Some of these results are doubtful; see the notes after them.", "values": {"host_band_gap_eV": 3.72, "stable_charges": null, "transition_levels": [{"charges": "0/-2", "above_valence_band_eV": null, "below_conduction_band_eV": null}]}, "structure": {"cell": {"a": 10.541, "c": 6.608}, "sites": [["Li", "6g", 0.3331, 0, 0], ["Li", "6h", 0.3335, 0, 0.5], ["P", "2c", 0, 0, 0.3302], ["P", "2d", "1/3", "2/3", 0.1654], ["P", "2d", "1/3", "2/3", 0.8239], ["S", "6i", 0.1082, 0.8918, 0.7412], ["S", "6i", 0.2253, 0.7747, 0.2392], ["S", "6i", 0.4416, 0.5584, 0.7534]], "relaxed_in": "r²SCAN", "starting_structure": "a calculated one from the Materials Cloud three-dimensional crystals database, as copied in the data set Massive Atomic Diversity"}, "ground_state": {"method": "r²SCAN", "program": "our DFT code", "energy_above_hull_meV_per_atom": 0, "magnetic_order": "none"}, "notes_on_the_results": {"notes": ["Charges from +2 to −2 were calculated, in a supercell of 72 atoms whose images lie 10.5 Å apart. There, at one mean-value k-point, away from Γ, VASP relaxed 19 defect structures with PBEsol, and then, with r²SCAN, the best at each charge that the defect held. A relaxation stops, often at its first step in the second functional, once it is predicted to gain under 4 meV more in the first or 8 meV in the second, and that gain is counted. One that runs out of steps may have up to 50 meV left. The size correction (after Kumagai and Oba) uses a static permittivity of 9.2 to 11.3 by axis. Of three sites it is on the one that is lowest at a charge of 0, by 0.08 and 0.08 eV in PBEsol. Its other charges were started only there, and on another site its levels may differ.", "VASP then ran HSE06 on four of the defect's structures and on the perfect cell, with the atoms held. Those are the states that were stable in r²SCAN or might become so, and the hybrid hasn't tested any other charge. The valence-band top is the perfect cell's highest level, moved by r²SCAN's step from its k-point to the true top, and the gap of 3.7 eV is HSE06's by our DFT code.", "The study in r²SCAN has these doubts. At a charge of −2, but for the move of the conduction-band bottom to HSE06's, electrons are bound hardly more deeply than in the perfect crystal, if at all, and may lie on the host. So that charge isn't counted. Whether a charge more negative than 0 is stable isn't known, since that turns on an energy that this method can't give. The hybrid ran only on its structures, so a level beside a charge of −2 isn't settled here either.", "As the Fermi level rises through the gap, the defect's charge seems to go from 0 to −2. (0/−2) isn't settled, and came out 3.23 eV above the valence-band top and 0.49 eV below the conduction-band bottom. It takes more than one electron at once (negative U), and there the charge −1 lies 0.11 eV higher. No positive state was found to be stable in the gap (though the crossing (+1/0) lies only 0.12 eV inside the valence band).", "Counting from the valence-band top, the study from r²SCAN's energies, in the same gap, has (+1/0) at 0.17 eV; (0/−2) at 3.21 eV. That study's energy at a charge of +1 isn't plain r²SCAN's, whose self-interaction tends to spread a carrier. The trapped hole's energy is taken from its orbital, as calculated in the same structure without that carrier. Not all of that study's levels are settled.", "At a charge of 0, it has 1 P at 1.55 Å, where S had 1 P at 2.03 Å, and lies 0.5 Å off the site. At a charge of −2, it has 1 P at 1.54 Å, where S had 1 P at 2.03 Å, and lies 0.5 Å off the site.", "HSE06 often makes so wide a gap too narrow, by a few tenths of an eV or, in the widest, by over 2 eV, so levels may lie further from one edge or both than is given, and one just inside the true gap may be missed.", "The remaining notes are on the crystal's structure and ground state.", "Learned potentials relaxed some other structures of this formula and put them higher, and DFT didn't calculate them, so one may still be lower."]}, "run_times": {"this_property": ["Our DFT code, r²SCAN single point (36 atoms, 18 k-points): 13 s on 4 vCPUs (Intel Xeon).", "Our DFT code, HSE06 single point with band energies (36 atoms, 9 k-points, bands at 2 k-points): 2.0 min on 16 vCPUs (Intel Xeon).", "Our DFT code, r²SCAN single point with band energies (36 atoms, 36 k-points, bands at 4 k-points): 13 s on 16 vCPUs (AMD EPYC).", "Our DFT code, r²SCAN DFPT Γ-point phonons, permittivity and Born charges with their ground state (36 atoms, 18 k-points, further k-points of its own for the field's response): 63 s on 16 vCPUs (Intel Xeon).", "pydefect, finite-size charge corrections, 30 runs: 2 to 5 s each on 4 vCPUs (AMD EPYC), summing to 80 s.", "Its runs, timed or not, include those on the perfect crystal, and the semilocal search for the defect's structures."]}}